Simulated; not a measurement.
{"what": "The passage of one Cr atom through graphene with a six-atom hole (one ring) whose 6 rim atoms are replaced by O.", "series": ["Metals through graphene with a six-atom hole (one ring) whose 6 rim atoms are replaced by O (the metal changes)", "Cr through openings in graphene (the opening changes)"], "method": "Plane-wave PAW DFT in our DFT code, with a smooth cutoff about 540 eV, Gaussian smearing of 0.05 eV, a dipole correction and a search for lower electronic states at each minimum and top. Structures, and every value that names no other method, are from r²SCAN+rVV10 on a shifted 2×2 k-mesh, at its own lattice constant. The values of HSE06+rVV10, rev-vdW-DF2, RPBE are single points at those structures, and not their own minima or saddles. HSE06's rVV10 has our DFT code's own fitted damping. RPBE has no dispersion. Each value under energies includes the change that r²SCAN+rVV10 gave on a shifted 4×4 k-mesh. The periodic cell is neutral, with one guest, and the sheet free-standing, with no substrate, metal film or field. Energies are static, with no zero-point or thermal terms, and with collinear spin and no spin–orbit coupling.", "search": "The learned potential PET-MAD-S 1.6 proposed the structures: it dropped the atom on up to ten spots of each face (or of one, where they're alike) and put it at 16 random places in the sheet, all within 3.4 Å of the defect's middle, and relaxed 1 way through, of which 1 had its minima relaxed in DFT. The minima and tops given here were then relaxed in r²SCAN+rVV10, with every atom free and the cell fixed, the tops by a climbing elastic band. The atom was also dropped into the widest channel in r²SCAN+rVV10 itself. The path is the lowest over all those hops, which may be joined through copies by symmetry. Hops that looked far lower than the highest weren't climbed. No path was tried on which the atom stays behind in place of one of the sheet's, so a lower route may exist.", "lab_check": "The barriers are unchecked, as we found no measured one for a metal's passage through a known opening. Against related measurements, mostly on supported sheets or bulk crystals, r²SCAN+rVV10 missed two of our marks. Taking a top under the free atom's energy plus 0.3 eV as passable, it gave 4 of 5 reported outcomes (3 of them inferred with DFT's help), but not the only one that was blocked, Au at bilayer silica. For K on graphene it gave a binding 46% (0.46 eV) stronger, and a height just over 7% lower, than those on graphite, against marks of 25% and 7%. It met our marks on 6 bond lengths in graphene's holes (1.2% off on average; 4 are EXAFS fits of N-doped carbon powders) and on adatoms' sites and magnetism (5 of 6 right, but not Co's site).", "known_errors": "The search can miss a lower path or minimum. A second one, with other random starts and twice the effort, moved 5 of 58 random cases' barriers by over 0.1 eV: one down by 0.4 eV (53%), and four up by 8 to 14%. Another learned potential led DFT to a barrier over 0.1 eV lower in 2 of 27 (by 4 to 5%), and to such a deeper minimum in 1 of 28 (by 7% of its binding). Cells about twice as large moved 10 barriers by 0.05 eV on average (1.5% of their mean, but 45% of the smallest), and their binding energies by up to 7%, though the cases that depend most on the k-mesh weren't among them. In 4 cases VASP, on the same structures, differed by up to 0.02 eV in the barrier (at most 8%) and up to 0.13 eV in the binding energy (29% of that one).", "definitions": "A minimum counts if the guest has pulled none of the sheet's atoms from its place and lies within 4.2 Å of the defect's axis, or else only where no other was found. A landing is the lowest such one that an atom dropped from that side relaxed into, which can lie within the sheet, or at which the proposed paths stopped at over 0.5 Å from the middle on that side, if the way from there has the same top. A barrier is the path's top over that landing, so it leaves out the energy to get away again afterwards. The binding energy is the free atom's and the empty sheet's, less that of the deepest minimum that counts, which needn't lie on the path. A height is over the sheet's middle plane, as that lies about the atom. The solid metal is antiferromagnetic bcc Cr.", "empty_sheet": {"cell": "C60O6", "unstrained_lattice_constant_A": 2.455, "faces_are_alike": true, "widest_straight_channel_radius_to_the_nuclei_A": 2.83, "buckling_A": 0.0, "cell_moment_muB": {"r²SCAN+rVV10": 0.0, "HSE06+rVV10": 0.0, "rev-vdW-DF2": 0.0, "RPBE": 0.0}, "work_function_of_the_upper_face_eV": 4.06, "about": "This is the lowest form that was found from starts near the plain cut. One whose atoms have hopped to other sites could be lower.", "largest_move_as_the_opening_relaxed_A": 0.04}, "free_atom_moment_muB": {"r²SCAN+rVV10": 6.0, "HSE06+rVV10": 6.0, "rev-vdW-DF2": 6.0, "RPBE": 6.0}, "outcome": "From above the atom relaxes as far as it does from below, so no barrier was found on the way in. What holds it back is the depth of its minimum. In r²SCAN+rVV10 the opening holds the atom 1.0 eV more tightly than the perfect sheet does, so getting away costs more than passing. In its deepest minimum the guest has opened a bond of the sheet, and pushed one O 1.7 Å from its site. That minimum still counts, as each atom keeps at least half of its bonds.", "energies": {"barrier_from_above_eV": {"r²SCAN+rVV10": 0.0}, "binding_energy_eV": {"r²SCAN+rVV10": 1.44, "HSE06+rVV10": 1.22, "rev-vdW-DF2": 1.41, "RPBE": 0.85}, "deepest_minimum_over_the_solid_metal_eV": {"r²SCAN+rVV10": 2.31}, "deepest_minimum_over_an_adatom_on_the_perfect_sheet_eV": {"r²SCAN+rVV10": -1.02, "HSE06+rVV10": -0.96, "rev-vdW-DF2": -1.0, "RPBE": -0.89}}, "agreement": {"binding_energy": "The 4 functionals span 0.59 eV (41% of r²SCAN+rVV10's value), and agree on the sign."}, "landing_from_above": {"height_A": -0.27, "nearest_neighbours_A": {"O": [1.84, 2.2], "C": [1.98]}, "guest_hirshfeld_moment_muB": 3.79, "guest_bader_charge_e": 1.22, "sheet_bonds_opened": ["C–O from 1.39 to 2.61 Å"], "largest_move_of_a_sheet_atom_A": 1.65, "cell_moment_muB": {"r²SCAN+rVV10": 4.0, "HSE06+rVV10": 4.0, "rev-vdW-DF2": 4.0, "RPBE": 4.0}, "work_function_of_the_upper_face_eV": 4.03}, "structures": {"about": "Cartesian positions in Å, from r²SCAN+rVV10, of the guest and of 24 of the sheet's atoms about its way.", "cell": [[14.728, 0.0, 0.0], [-7.364, 12.755, 0.0], [0.0, 0.0, 14.0]], "empty": ["C -1.21 3.51 0.00", "O 0.00 2.83 0.00", "C 2.43 -2.80 0.00", "C 3.66 -3.53 0.00", "O 2.45 -1.41 0.00", "O 2.45 1.41 0.00", "C 3.64 0.70 0.00", "C 1.21 3.51 0.00", "C 2.43 2.80 0.00", "C 3.64 -0.70 0.00", "C 4.89 -1.40 0.00", "C -3.66 -3.53 0.00", "C -3.64 0.70 0.00", "C -1.23 -4.93 0.00", "C 0.00 -5.66 0.00", "C -2.43 -2.80 0.00", "C -1.21 -3.51 0.00", "C -3.64 -0.70 0.00", "O -2.45 -1.41 0.00", "O -2.45 1.41 0.00", "C -2.43 2.80 0.00", "C 1.23 -4.93 0.00", "O 0.00 -2.83 0.00", "C 1.21 -3.51 0.00"], "landing_from_above": ["Cr 0.51 -1.79 -0.52", "C -1.20 3.49 0.03", "O 0.01 2.80 0.04", "C 2.56 -2.88 0.27", "C 3.76 -3.56 0.27", "O 2.51 -1.43 0.32", "O 2.47 1.40 0.10", "C 3.68 0.71 0.14", "C 1.22 3.49 0.06", "C 2.45 2.80 0.07", "C 3.69 -0.69 0.22", "C 4.93 -1.40 0.23", "C -3.71 -3.54 -0.03", "C -3.65 0.70 -0.09", "C -1.26 -4.91 -0.39", "C 0.01 -5.60 -0.24", "C -2.55 -2.83 -0.31", "C -1.41 -3.51 -0.74", "C -3.67 -0.70 -0.14", "O -2.52 -1.43 -0.35", "O -2.45 1.40 -0.12", "C -2.43 2.80 -0.03", "C 1.25 -4.89 -0.04", "O -0.58 -2.86 -1.54", "C 1.34 -3.47 0.11"]}, "run_times": ["relaxation with r²SCAN+rVV10 in our DFT code (2 atoms): 4 s on 8 vCPUs (AMD EPYC).", "starting structures, relaxed by the learned potential PET-MAD-S 1.6 (66 atoms): 47 s on 4 vCPUs (AMD EPYC).", "r²SCAN+rVV10 relaxations in our DFT code, with searches for lower electronic states, 7 runs (66 to 67 atoms): 65 to 296 s each on 16 vCPUs (AMD EPYC).", "a search for resting places and paths, by the learned potential PET-MAD-S 1.6 (67 atoms): 237 s on 8 vCPUs (AMD EPYC).", "single points in our DFT code, with searches for lower electronic states, by r²SCAN+rVV10, rev-vdW-DF2, RPBE, 3 runs (1 to 67 atoms): 54 to 294 s each on 16 vCPUs (AMD EPYC).", "HSE06+rVV10 single point in our DFT code, started from r²SCAN+rVV10's, with searches for lower electronic states, 3 runs (1 to 67 atoms): 17 to 24 s each on one H200.", "r²SCAN+rVV10 relaxation of the solid metal in our DFT code (2 atoms): 28 s on 8 vCPUs (AMD EPYC)."]}